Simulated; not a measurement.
{"formula": "PbAu2F8", "space_group": "I422", "property": "Mössbauer parameters", "of": {"nucleus": "197Au"}, "method": {"name": "r²SCAN", "program": "dft", "known_error": "Those of linear gold(I) were 11 to 38% too small, and those of square-planar gold(III) up to 1.9 mm/s off, most of all where the measured one is near zero."}, "notes": ["Spin–orbit coupling is left out, which can move the gradients at and beside Pb and Au. In our tests it moved some heavy elements' by next to nothing, and Bi's in Bi₂Se₃ by over half.", "The remaining notes are on the crystal's structure and ground state.", "In our tests on compounds of Rh, Ir, Pd, Pt or Au with oxygen or a halogen, the gap in r²SCAN was typically 30 to 50% narrower than HSE06's, which may itself be too wide."], "values": {"sites": {"Au": {"isomer_shift_mm_per_s": null, "quadrupole_splitting_mm_per_s": -2.33, "Vzz_1e21_V_per_m2": -22.0, "asymmetry": 0.04, "Vzz_axis": "at right angles to c"}}}, "structure": {"cell": {"a": 5.759, "c": 11.15}, "sites": [["Pb", "2a", 0, 0, 0], ["Au", "4d", 0, 0.5, 0.25], ["F", "16k", 0.1649, 0.326, 0.8719]], "relaxed_in": "r²SCAN", "starting_structure": "a calculated one from the Alexandria database"}, "ground_state": {"method": "r²SCAN", "program": "dft", "energy_above_hull_meV_per_atom": 0, "magnetic_order": "none"}, "notes_on_the_results": {"notes": ["The parameters are for atoms at rest. Velocities are for the γ ray of 77.3 keV. The splitting has the sign of eQVzz, for the ground level's tabulated quadrupole moment Q of +547 mb (Stone, IAEA, INDC(NDS)-0833, 2021).", "At Au the isomer shift comes out as −0.78 mm/s.", "By Löwdin's projections in the DFT code, Au's d orbitals hold 8.82 electrons, and dxy + dx²−y² − (dxz + dyz)/2 − dz² is −0.91, with z along the axis of Vzz. These counts move charge from anions to cations, so they compare only between sites with like neighbours, and to about 0.03 electron. A positive imbalance makes Vzz more positive, but uneven p orbitals, which aren't counted, often outweigh it.", "The isomer shift is against a source in Pt, from the density at the nucleus by a straight line that is fitted to the measured shifts of 12 sites. It misses those by nearly a fifth of their range, so the shift isn't given as a value."]}, "run_times": {"this_property": ["r²SCAN single point with electric field gradients (11 atoms, 200 k-points): 30 s on 4 vCPUs (Intel Xeon).", "r²SCAN single point (11 atoms, 200 k-points): 15 s on 4 vCPUs (Intel Xeon).", "Together these used 3.0 vCPU-minutes."]}}